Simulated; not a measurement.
{"property": "capture of carriers at a defect's level", "host": "β-Si₃N₄", "formula": "Si3N4", "space_group": "P6_3/m", "defect": "an interstitial C", "symbol": "C_i", "level": "(-1/-2)", "method": "Every value is calculated by DFT, and not measured, in our plane-wave PAW DFT code. Each is under its method's name: the screened hybrid HSE06; DD-r²SCAN, which is r²SCAN with a share of 1/ε∞ = 0.248 of unscreened exact exchange; the middle-range hybrid HISS; or plain r²SCAN, whose gap is too narrow. The cell has 168 sites, on r²SCAN's lattice, with one mean-value k-point and smooth cutoffs centred on 480 eV (HSE06 and HISS) and 510 eV (DD-r²SCAN and r²SCAN). Each charge's start came from a search of many sites, shapes and spins in r²SCAN and HSE06. HSE06 relaxed those starts. To find two states that a downhill path joins, one charge's structure is then given the other charge and relaxed. Each method relaxed both states at those spins, and followed each along the line through the minima, with closed shells kept unpolarised. Lower electronic states were searched for at both minima's structures, and not at the other points. The points take a looser SCF tolerance than the default, which moved a test's energy by under 0.2 meV. Where the carrier leaves its orbital on the defect, the difference of the two curves is extended as a straight line. Levels have Kumagai and Oba's correction (Phys. Rev. B 89, 195205), and count from that method's own band edges. The ions beyond the cell are added, as a second vibration that a point charge displaces, to the relaxation energies, Huang–Rhys factors, light, barriers and cross-sections. Cross-sections follow Alkauskas, Yan and Van de Walle (Phys. Rev. B 90, 075202), on each method's anharmonic curves. All take HSE06's electron–phonon coupling with the bands within 26 meV of the edge, uncorrected for the cell's charge, and a point charge's Sommerfeld factor at HSE06's harmonic mean mass. That analysis is by our own code. There is no spin–orbit coupling, dispersion term, vibrational entropy or narrowing of the gap by vibrations.", "lab_check": {"result": "This kind missed most of the marks that were set before it was compared with measurements. Only its levels passed. The figures are HSE06's, mostly for Si, Ge and GaN, and no gate oxide or silicon nitride was checked.", "levels": "Passed in HSE06 and DD-r²SCAN, and missed in the other two. 55 of 57 were found, and missed by 0.13 eV on average (10% of the gap), and by up to 0.67. DD-r²SCAN's missed by 0.13, HISS's by 0.18 and r²SCAN's by 0.28. Differences within a host missed by 0.14 eV, which is 90% of their mean size, though those over 0.2 eV had the right sign in 93% of pairs. The only three in oxides (Ga₂O₃ and ZnO) were all about 0.4 eV too shallow (34 to 71% of their depth). HSE06's gaps of GaN and AlN are 8% too narrow, and the other hybrids' 5 to 16% too wide. Oxides' gaps may be further off.", "relaxation_energies": "Missed. 20 were too large by 0.17 eV on average (53% of the measured mean), as an offset and not a factor, and the other hybrids' were larger still. In GaN about 0.07 eV of that comes from how the measured ones are defined. Changes within a host were good to 28%, and those over 0.1 eV had the right sign in 96% of pairs. Ten phonon energies were 37% too low, largely as they leave out the ions beyond the cell.", "light": "Missed. All 16 energies were too low, by 0.45 eV on average (17%; DD-r²SCAN's missed by 12% and HISS's by 11%) and by up to 1.3 in ZnO, though changes over 0.2 eV within a host all had the right sign. Ten widths in GaN were within 11% on average, but their order was unreliable.", "cross_sections": "Missed badly. 30 of 44 got a value. The 16 that release under three times their relaxation energy were off by a median factor of 10, and by up to 10⁵. The other 14 were off by a median factor of about 6,000, and by up to 10¹⁰ or more, nearly all too low, as were all 7 at attractive centres.", "barriers": "Missed. The cross-sections' own had a value for only 11, which missed by 0.02 eV on average, or as much as their size. Of the 16 classical barriers on the curves, 8 were under 0.1 eV, and the rest were 0.12 to 2.3 eV. So a high barrier or a small cross-section here doesn't show that the real capture is slow."}, "known_error": "A random sample, of 69 levels of 25 defects, was repeated in HSE06 in a cell about twice as large, at one k-point. In gaps over 2 eV the levels moved by 0.3% of the gap on average, the relaxation energies by 1.5% of their mean and the barriers by 5% of theirs. In narrower gaps those were 1.3%, 7% and 27%, the last mostly in a few cases. Cross-sections typically moved under twofold, but at worst by over 10⁵ (in Ge). By the later, fuller set of those repeats, about one in nine distances between the minima, and one in seven Huang–Rhys factors, moved by 10% or more. Searching 26 crossings in all coordinates changed their barriers by about 20% of their mean, and lowered 5 by over 0.1 eV. In a small cell, VASP's HSE06 repeated 172 sums of the two relaxation energies to 0.3% of their mean in the wider gaps, and to 0.5% in the narrower. In one more it ended in another electronic state, and was 55% higher. A barrier that rests on an extended curve is rough. Searching 47 defects again, with three times the random moves, found a state that was over 0.1 eV lower at 5 of their 154 stable charges (3%), all in oxides.", "definitions": "Q is the mass-weighted distance along the straight line from the higher charge's minimum (x = 0) to the lower's (x = 1). A charge's relaxation energy is its energy at the other's structure above its own minimum. Its phonon energy is from the cell's curvature along Q about that minimum, and its Huang–Rhys factor counts the phonons in its relaxation. A barrier on the curves is the least classical energy at which the two states meet, with the carrier at its band's edge. Tunnelling or a crossing off the line can make a real activation energy far lower, and a repulsive centre's field adds to it. Marcus's is (released − λ)²/4λ, for the mean relaxation energy λ, where the two are within twofold. A capture is inverted if it releases more than the final charge's relaxation energy. Light's energies are vertical ones, between the level and that band's edge. They're given where they lie in the gap and both charges keep the carrier on the defect, and don't show that it glows. A width is at half height, for a Gaussian. It takes one vibration along the line for all those in the cell, and so is narrower than they would give wherever soft and stiff ones both take part. A cross-section is for direct capture by many phonons alone, into one final structure, and is the coefficient over √(3kT/m), with the density-of-states mass. It leaves out capture through excited or hydrogen-like states, other vibrations, Auger capture and light, so a real one can be far larger. The carrier is taken to be in its band, though many oxides trap holes by themselves. A host's atom between the sites, with an empty site beside it, has sometimes just swung aside by about 1 Å, with its bonds whole. A small v is a vacancy.", "band_gap_eV": {"HSE06": 5.77, "DD-r²SCAN": 6.95, "HISS": 6.62, "r²SCAN": 4.99}, "level_above_valence_band_eV": {"HSE06": 3.01, "DD-r²SCAN": 3.67, "HISS": 3.59, "r²SCAN": 2.44}, "distance_between_the_minima_u½Å": {"HSE06": 2.94, "DD-r²SCAN": 2.96, "HISS": 2.86, "r²SCAN": 3.04}, "longest_move_of_an_atom_Å": {"HSE06": 0.51, "DD-r²SCAN": 0.51, "HISS": 0.48, "r²SCAN": 0.54}, "part_of_each_relaxation_energy_from_ions_beyond_the_cell_eV": 0.21, "states": [{"charge": -1, "net_spin_μB": 1, "structure_in_HSE06": "One N lies between the sites, with 1 C at 1.41 Å, 3 Si at 1.76 to 2.24 Å and 2 N at 2.23 to 2.24 Å. One C lies on a 3-fold site of N, with 1 N at 1.41 Å and 3 Si at 1.85 to 1.87 Å. Those two atoms are 1.41 Å apart.", "relaxation_energy_eV": {"HSE06": 1.4, "DD-r²SCAN": 1.52, "HISS": 1.5, "r²SCAN": 1.38}, "phonon_energy_meV": {"HSE06": 33, "DD-r²SCAN": 35, "HISS": 35, "r²SCAN": 33}, "Huang_Rhys_factor": {"HSE06": 37.0, "DD-r²SCAN": 39.0, "HISS": 38.0, "r²SCAN": 37.0}}, {"charge": -2, "net_spin_μB": 0, "structure_in_HSE06": "One N lies between the sites, with 1 C at 1.48 Å, 3 Si at 1.76 to 2.07 Å and 1 N at 2.23 Å. One C lies on a 3-fold site of N, with 1 N at 1.48 Å and 3 Si at 1.80 to 1.84 Å. Those two atoms are 1.48 Å apart.", "relaxation_energy_eV": {"HSE06": 1.29, "DD-r²SCAN": 1.38, "HISS": 1.4, "r²SCAN": 1.26}, "phonon_energy_meV": {"HSE06": 49, "DD-r²SCAN": 50, "HISS": 52, "r²SCAN": 48}, "Huang_Rhys_factor": {"HSE06": 24.0, "DD-r²SCAN": 25.0, "HISS": 25.0, "r²SCAN": 24.0}}], "electron_capture": {"reaction": "C_i(-1) + e⁻ → C_i(-2)", "centre": "repulsive", "energy_released_eV": {"HSE06": 2.76, "DD-r²SCAN": 3.28, "HISS": 3.03, "r²SCAN": 2.54}, "barrier_on_the_curves_eV": {"HSE06": "not found, as the level stops moving", "DD-r²SCAN": "not found, as the level stops moving", "HISS": "not found, as the level stops moving", "r²SCAN": "not found, as the level stops moving"}, "Marcus's_barrier_eV": {"HSE06": 0.37, "DD-r²SCAN": 0.58, "HISS": 0.43, "r²SCAN": 0.28}, "emitted_light_eV": {"HSE06": 1.47, "DD-r²SCAN": 1.9, "HISS": 1.63, "r²SCAN": 1.28}, "its_width_at_0_K_eV": {"HSE06": 0.44, "DD-r²SCAN": 0.44, "HISS": 0.46, "r²SCAN": 0.42}, "absorbed_light_that_frees_the_carrier_eV": {"HSE06": 4.17, "DD-r²SCAN": 4.8, "HISS": 4.53, "r²SCAN": 3.92}, "no_cross_section": "The curves give none."}, "hole_capture": {"reaction": "C_i(-2) + h⁺ → C_i(-1)", "centre": "attractive", "energy_released_eV": {"HSE06": 3.01, "DD-r²SCAN": 3.67, "HISS": 3.59, "r²SCAN": 2.44}, "barrier_rests_on_an_extended_curve_in": "HSE06, DD-r²SCAN, HISS and r²SCAN", "Marcus's_barrier_eV": {"HSE06": 0.51, "DD-r²SCAN": 0.85, "HISS": 0.79, "r²SCAN": 0.24}, "emitted_light_eV": {"HSE06": 1.6, "DD-r²SCAN": 2.15, "HISS": 2.09, "r²SCAN": 1.07}, "its_width_at_0_K_eV": {"HSE06": 0.61, "DD-r²SCAN": 0.64, "HISS": 0.65, "r²SCAN": 0.57}, "absorbed_light_that_frees_the_carrier_eV": {"HSE06": 4.3, "DD-r²SCAN": 5.05, "HISS": 4.99, "r²SCAN": 3.71}, "doubts_on_the_cross_section": "With the coupling at C_i(-2) instead, HSE06 gives 2e-19 cm². An attractive centre often captures much faster through its hydrogen-like states. A value over 4.2e-14 cm² passes what s-wave scattering allows at 300 K, so it only shows that the capture is very fast.", "direct_multiphonon_cross_section_at_300_K_cm²": {"HSE06": 1.4e-16, "DD-r²SCAN": 1.6e-19, "HISS": 6.6e-19, "r²SCAN": 5.4e-14}, "its_range_among_the_hybrids_in_decades": 2.9, "in_HSE06": {"coupling_eV_per_u½Å": 0.17, "coupling_taken_at": "C_i(-1)", "Sommerfeld_factor_at_300_K": 41.0, "coefficient_at_300_K_cm³_per_s": 1.6e-09, "cross_section_cm²": {"150 K": 1.3e-16, "450 K": 2.5e-16}, "its_activation_energy_near_300_K_eV": 0.02}}, "agreement_between_methods": {"the_level_lies": {"in the gap's upper half": "HSE06, DD-r²SCAN and HISS", "in the gap's lower half": "r²SCAN"}, "the_electron's_capture_is": {"inverted": "HSE06, DD-r²SCAN, HISS and r²SCAN"}, "the_hole's_capture_is": {"inverted": "HSE06, DD-r²SCAN, HISS and r²SCAN"}, "range_of_λ_among_the_hybrids_as_percent_of_its_mean": 7}, "atoms_in_HSE06": {"orbital_that_takes_the_carrier": "By Löwdin's projections at x = 0.4 and one k-point, which can make like atoms differ, it has 56% on N1 (mostly p), 11% on N2 (mostly p), 7% on N3 (mostly p), 6% on C1 (mostly p) and 5% on Si3 (mostly p), and 1% on the half of the atoms that is furthest from the defect.", "bonds_and_near_distances_that_change_most_Å_from_-1_to_-2": ["N1–Si6 2.240 → 2.701", "Si2–N1 2.439 → 2.070", "Si5–N1 2.229 → 1.862", "Si5–N5 1.797 → 1.916", "N1–C1 1.414 → 1.480", "Si2–N4 1.719 → 1.768"], "columns": "atom | place at x = 0, in Å from the defect's middle | move to x = 1, in Å | moments at x = 0 and 1, in μB | Bader charges likewise", "nearest_atoms": ["N1 | -0.71 0.04 0.00 | 0.07 -0.07 0.50 | 0.52 0.00 | -1.40 -1.84", "C1 | 0.71 -0.04 0.00 | 0.04 0.01 -0.02 | 0.07 0.00 | -1.72 -1.93", "Si1 | -1.81 -1.34 -0.01 | 0.03 0.03 0.09 | 0.02 0.00 | 3.20 3.18", "Si2 | 0.96 0.98 1.52 | -0.06 -0.03 -0.03 | 0.04 0.00 | 3.12 3.14", "Si3 | 0.95 0.98 -1.52 | -0.03 -0.04 -0.01 | 0.04 0.00 | 3.12 3.12", "Si4 | 1.11 -1.86 -0.01 | 0.00 0.03 0.00 | 0.01 0.00 | 3.11 3.11", "Si5 | -1.99 1.20 1.41 | 0.13 -0.11 -0.07 | 0.01 0.00 | 3.18 3.17", "N2 | -2.18 -0.52 1.58 | -0.34 -0.03 0.01 | 0.09 0.00 | -2.31 -2.32", "N3 | -2.18 -0.52 -1.59 | 0.17 0.02 0.06 | 0.09 0.00 | -2.31 -2.38", "Si6 | -1.99 1.20 -1.42 | -0.03 0.02 -0.03 | 0.01 0.00 | 3.18 3.18", "N4 | 2.38 1.93 1.46 | -0.02 0.00 0.01 | 0.01 0.00 | -2.40 -2.40", "N5 | -2.84 1.74 2.90 | 0.05 0.01 -0.02 | 0.00 0.00 | -2.38 -2.36"]}, "curves_in_HSE06": {"columns": "x | Q in u½Å | the cell's energy in eV above its own minimum, of C_i(-1) | of C_i(-2). Brackets mark a point that the curve leaves out, as one charge's electrons are changing their state there or before it, and a dash one that wasn't obtained.", "points": ["-1.13 | -3.33 | 2.609 | (3.418)", "-0.88 | -2.59 | 1.433 | 2.432", "-0.64 | -1.87 | 0.655 | 1.821", "-0.37 | -1.09 | 0.189 | 1.440", "0.00 | 0.00 | 0.000 | 1.084", "0.20 | 0.59 | 0.042 | 0.857", "0.40 | 1.18 | 0.163 | 0.586", "0.60 | 1.76 | 0.377 | 0.308", "0.80 | 2.35 | 0.712 | 0.088", "1.00 | 2.94 | 1.198 | 0.000", "1.26 | 3.70 | 2.069 | 0.187", "1.46 | 4.28 | (2.850) | 0.619", "1.67 | 4.92 | – | 1.408", "1.90 | 5.58 | – | 2.595"]}, "host_crystal": {"primitive_cell_Å": ["0.0000 0.0000 -2.9061", "3.8027 -6.5865 0.0000", "-7.6055 0.0000 0.0000"], "supercell_matrix": [[0, 2, 1], [0, 1, -1], [-4, -1, 0]], "nearest_image_Å": 13.2, "means_over_directions_in_r²SCAN": {"optical_permittivity": 4.02, "static_permittivity": 7.75, "mean_longitudinal_optical_phonon_meV": 130}, "masses_of_one_band_and_valley_in_HSE06": {"electron": {"density_of_states": 0.71, "harmonic_mean": 0.47}, "hole": {"density_of_states": 1.0, "harmonic_mean": 0.96}}}, "notes_on_the_results": {"notes_with_values_in_HSE06_unless_they_name_another_method": ["This C_i(-1) lies 0.38 eV above the lowest that was found at that charge, and so is metastable. The level between the two charges' lowest states is at 3.38 eV from the valence band's edge.", "In HSE06, DD-r²SCAN, HISS and r²SCAN the level stops moving along the line before it reaches the conduction band. An excited state, which an extended curve may follow, or other motions could still take it there, so this doesn't show that electrons are captured slowly."]}, "run_times": ["HSE06 relaxation and search for lower electronic states in our DFT code, 3 runs (169 atoms): 16 to 23 s each on one H200.", "HSE06 relaxation and search for lower electronic states in our DFT code (169 atoms): 16 s on one H100.", "HSE06 in our DFT code: both charges' relaxations, the points of both curves, and the searches for lower electronic states (169 atoms): 137 s on one H200.", "HSE06 relaxation of the perfect supercell, and band edges in the primitive cell, in our DFT code (168 atoms): 27 s on one H200.", "HSE06 electron–phonon couplings with the band edges in our DFT code (169 atoms): 89 s on one H200.", "DD-r²SCAN in our DFT code: both charges' relaxations, the points of both curves, and the searches for lower electronic states (169 atoms): 140 s on one H200.", "DD-r²SCAN relaxation of the perfect supercell, and band edges in the primitive cell, in our DFT code (168 atoms): 17 s on one H200.", "HISS in our DFT code: both charges' relaxations, the points of both curves, and the searches for lower electronic states (169 atoms): 212 s on one H200.", "HISS relaxation of the perfect supercell, and band edges in the primitive cell, in our DFT code (168 atoms): 37 s on one H200.", "r²SCAN in our DFT code: both charges' relaxations, the points of both curves, and the searches for lower electronic states (169 atoms): 428 s on 32 vCPUs (AMD EPYC).", "r²SCAN relaxation of the perfect supercell, and band edges in the primitive cell, in our DFT code (168 atoms): 12 s on 32 vCPUs (AMD EPYC)."]}